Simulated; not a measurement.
{"formula": "Ac3BiSn4O14", "space_group": "R-3m", "property": "relaxed structure and formation energy", "method": {"name": "r²SCAN", "program": "dft", "known_error": "On oxides and halides in our tests, it missed measured formation enthalpies by 0.07 eV per atom and volumes by 1% on average."}, "notes": ["A learned potential took the relaxation's first steps, and DFT finished it. No distortion of lower symmetry was looked for, except any that an order of spins or orbitals brings, so the crystal may be unstable against one.", "The values with spin–orbit coupling rest on a further run, with no atom moved. All the others leave it out. In our tests on four compounds of Pb, formation energies lay 0.12 eV per atom below measured enthalpies on average without the coupling, and 0.03 below with it.", "The hull is built from a list of measured and predicted phases of these elements, in the same method. Most of those were relaxed by a learned potential and then loosely by DFT, which in a few left the potential's cell as it was.", "Without spin–orbit coupling, which lowers free atoms of Tl, Pb, Bi and Po, the cohesive energy is too high.", "A label such as Sn1 counts that element's sites, in the structure's order.", "Our list of phases has no other structure of this formula, so none was compared.", "Actinium has no stable isotope, so this crystal is radioactive."], "structure": {"cell": {"a": 7.692, "c": 18.709}, "sites": [["Bi", "3a", 0, 0, 0], ["Ac", "9d", 0.5, 0, 0.5], ["Sn", "3b", 0, 0, 0.5], ["Sn", "9e", 0.5, 0, 0], ["O", "6c", 0, 0, 0.1201], ["O", "18h", 0.1347, 0.8653, 0.4425], ["O", "18h", 0.1352, 0.8648, 0.6915]], "relaxed_in": "r²SCAN", "before_relaxation": {"source": "a guess, made by putting other elements into another crystal's structure, and relaxing or resizing it with learned potentials", "space_group": "R-3m", "cell": {"a": 7.667, "c": 18.683}, "sites": [["Bi", "3a", 0, 0, 0], ["Ac", "9d", 0.5, 0, 0.5], ["Sn", "3b", 0, 0, 0.5], ["Sn", "9e", 0.5, 0, 0], ["O", "6c", 0, 0, 0.1219], ["O", "18h", 0.1347, 0.8653, 0.4427], ["O", "18h", 0.1361, 0.8639, 0.6921]]}}, "values": {"formation_energy_eV_per_atom": -2.479, "energy_above_hull_meV_per_atom": 0, "cohesive_energy_eV_per_atom": 5.46, "band_gap_eV": 3.38, "gap_is_direct": false, "least_direct_gap_eV": 3.48, "density_g_per_cm3": 8.26, "volume_Å3_per_atom": 14.52, "magnetic_order": "none", "formation_energy_with_spin_orbit_eV_per_atom": -2.45, "band_gap_with_spin_orbit_eV": 3.33, "least_direct_gap_with_spin_orbit_eV": 3.48, "dimensions_of_bonding": 3, "is_polar": false, "nearest_neighbours_Å": {"Sn–O": 2.09, "Bi–O": 2.25, "Ac–O": 2.39}, "neighbours": {"Bi": "8 O (2 at 2.25 and 6 at 2.68 Å, the nearest two 180° apart)", "Ac": "8 O (2 at 2.39 and 6 at 2.69 Å, the nearest two 180° apart)", "Sn1 and Sn2": "6 O at 2.09 to 2.10 Å [SnO₆ octahedron, angles 84 to 96°]", "O1": "1 Bi at 2.25 Å and 3 Ac at 2.39 Å", "O2": "2 Sn at 2.09 Å (133° apart) and 2 Ac at 2.69 Å", "O3": "2 Sn at 2.10 Å (133° apart), 1 Bi at 2.68 Å and 1 Ac at 2.69 Å"}, "shortest_distances_of_other_pairs_Å": {"Bi–Ac": 3.83, "Ac–Sn": 3.83, "Sn–Sn": 3.83, "Bi–Sn": 3.85, "Ac–Ac": 3.85}, "lowest_mixture_of_other_formulas": [{"formula": "Ac2Sn2O7", "space_group": "Fd-3m", "share_of_atoms": 0.75, "formation_energy_eV_per_atom": -2.761, "structure_is_by_analogy": true}, {"formula": "Bi2Sn2O7", "space_group": "Cc", "share_of_atoms": 0.25, "formation_energy_eV_per_atom": -1.634, "structure_is_from": "OQMD"}], "energy_above_that_mixture_meV_per_atom": 0}, "notes_on_the_results": {"notes": ["Through its 8 O, Bi shares edges with 6 Ac and 6 Sn. Through its 8 O, Ac shares edges with 2 Bi, 4 Ac and 6 Sn. Through its 6 O, Sn1 shares edges with 6 Ac, and corners with 6 Sn (Sn–O–Sn 133°). Through its 6 O, Sn2 shares edges with 2 Bi and 4 Ac, and corners with 6 Sn (Sn–O–Sn 133°).", "The formation energy is relative to rhombohedral Bi, fcc Ac, grey Sn and O₂ molecules.", "The relaxed crystal is itself among the listed phases, one built by analogy with a form of Y₃BiSn₄O₁₄.", "No moments survive from a start with parallel spins.", "The band gap is indirect, from a point near k = (0.22, 0.5, 0.56) to Γ. The least direct gap lies at Γ. Here k is in the reciprocal axes of the conventional cell.", "Without spin–orbit coupling, a wide gap in r²SCAN of an oxide of Bi is typically within about 10% of the measured edge of absorption."]}, "run_times": {"relaxation_and_ground_state": ["The learned potential PET-MAD, first guess at the structure, which DFT may not use (22 atoms): 13 s on 4 vCPUs (AMD EPYC).", "r²SCAN single point, 3 runs (22 atoms): from 19 s (3×3×3 k-mesh) to 62 s (5×5×5 k-mesh) on 4 vCPUs (Intel Xeon), summing to 2.3 min.", "r²SCAN relaxation (22 atoms, 3×3×3 k-mesh, 6 steps): 1.8 min on 4 vCPUs (Intel Xeon).", "r²SCAN single point with band energies (22 atoms, 3×3×3 k-mesh, bands at 33 k-points): 7 s on 16 vCPUs (AMD EPYC).", "r²SCAN single point with band energies (22 atoms, 3×3×3 k-mesh, bands at 18 k-points): 45 s on 4 vCPUs (Intel Xeon).", "r²SCAN+SOC single point with band energies (22 atoms, 3×3×3 k-mesh, bands at 10 k-points): 87 s on 16 vCPUs (Intel Xeon).", "Together these used 45 vCPU-minutes."]}}